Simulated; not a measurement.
{"formula": "Ba2PtBi5", "space_group": "I4mm", "property": "electric field gradients and quadrupole couplings", "method": {"name": "r²SCAN+rVV10", "program": "dft", "known_error": "These runs use's own PAW data, which differ from the ground state's."}, "notes": ["Spin–orbit coupling is left out, which can move the gradients at and beside Pt and Bi. In our tests it moved some heavy elements' by next to nothing, and Bi's in Bi₂Se₃ by over half.", "We haven't compared a gradient at Pt with measurement, so the known error doesn't cover it."], "caution": "Some of these results are doubtful; see the notes after them.", "structure": {"cell": {"a": 7.123, "c": 10.788}, "sites": [["Ba", "4b", 0, 0.5, 0], ["Pt", "2a", 0, 0, 0.1801], ["Bi", "2a", 0, 0, 0.4579], ["Bi", "8c", 0.2376, 0.2376, 0.7467]], "relaxed_in": "r²SCAN+rVV10", "starting_structure": "a calculated one from the Alexandria database"}, "values": {"sites": {"Ba": {"Vzz_1e21_V_per_m2": 4.02, "asymmetry": 0.4, "isotope": "137Ba", "quadrupole_coupling_size_MHz": 22.9, "highest_NQR_line_MHz": 11.8}, "Pt": {"Vzz_1e21_V_per_m2": 11.9, "asymmetry": 0.0}, "Bi1": {"Vzz_1e21_V_per_m2": 79.5, "asymmetry": 0.0, "Vzz_axis": "along c (towards a neighbouring Pt)", "isotope": "209Bi", "quadrupole_coupling_size_MHz": 811, "highest_NQR_line_MHz": 135}, "Bi2": {"Vzz_1e21_V_per_m2": -55.9, "asymmetry": 0.48, "Vzz_axis": "at 59° to its shortest bond (to Pt)", "isotope": "209Bi", "quadrupole_coupling_size_MHz": 570, "highest_NQR_line_MHz": 93.3}}}, "ground_state": {"method": "r²SCAN+rVV10", "program": "dft", "energy_above_hull_meV_per_atom": 129, "magnetic_order": "none"}, "notes_on_the_results": {"notes": ["The gradients are for atoms at rest. Vzz is the tensor's principal value of largest size. A coupling is the size of eQVzz/h, for the isotope's tabulated quadrupole moment Q (Stone, IAEA, INDC(NDS)-0833, 2021, and for Bi arXiv:2503.19488). A site's number counts its element's sites in the structure's order.", "By Löwdin's projections in the DFT code, Bi1's p orbital along the axis of Vzz holds 0.87 electrons, and the two across it 1.14 each on average; Bi2's p orbital along the axis of Vzz holds 1.27 electrons, and the two across it 1.00 each on average. These counts move charge from anions to cations, so they compare only between sites with like neighbours, and to about 0.03 electron. In our tests such counts followed large changes of a gradient, but not always those of about 10%.", "The gradient at Pt is what is left of large parts that cancel.", "At Ba and Pt, a coarser mesh of k-points may change the gradient by up to a quarter, or by 0.04 × 10²¹ V/m² where it is small.", "The remaining notes are on the crystal's structure and ground state.", "Spin–orbit coupling takes the ground state's density of states at the Fermi level from 0.38 to 0.46 per eV per atom."]}, "run_times": {"this_property": ["r²SCAN+rVV10 single point with electric field gradients (8 atoms, 1,600 k-points): 81 s on 4 vCPUs (Intel Xeon).", "r²SCAN+rVV10 single point with electric field gradients on a coarser k-mesh as a check (8 atoms, 9×9×9 k-mesh): 96 s on 4 vCPUs (Intel Xeon).", "r²SCAN+rVV10 single point (8 atoms, 7×7×7 k-mesh): 26 s on 4 vCPUs (AMD EPYC).", "Together these used 14 vCPU-minutes."]}}